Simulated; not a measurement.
{"conductor": "Cu (fcc)", "space_group": "Fm-3m (225)", "shape": "a free-standing wire along [110]", "atoms_in_the_bare_cut's_repeat": "Cu43", "nominal_diameter_nm_at_r²SCAN's_lattice": 1.57, "series": ["The wires of Cu (fcc) along [110]"], "about": "The ballistic conductance counts the channels that are open along the current, with the atoms at rest. It's the most that this perfect periodic structure could pass, with ideal contacts, and isn't a resistivity: a real line conducts far less once it's longer than a mean free path, and roughness can scatter its surface's states most.", "method": "Plane-wave PAW DFT in VASP, in r²SCAN, PBEsol and RPBE, at 450 eV, with the datasets Cu, about 11 Å of vacuum and no dipole correction. The structure is r²SCAN's, and in PBEsol and RPBE it's scaled evenly to that method's own bulk volume, without being relaxed again. The self-consistent run, which gives the work function, has a Gaussian smearing of 0.06 eV, and k-points that span 60 Å or more. In its fixed potential we took the bands and their slopes at 75 k-points in r²SCAN, on a mesh that is 3 times as fine near the Fermi level. Our own script then continued each level linearly across its cell of that mesh, found the chemical potential at 300 K, and averaged the number of open channels over the electrons' energies. The bulk's values are calculated likewise, along the same direction. The nominal diameter and cross-section are those of a cylinder that holds the conductor's atoms at the bulk's mean volume for an atom. The excess energy is at 0 K, over as much of the bulk crystal as its atoms make. 1 fΩ m² is 10⁻¹⁵ Ω m², and one quantum is 77.5 µS.", "structure_found_by": "Of the round cuts of about this diameter through the crystal, we took the one that breaks the fewest bonds for its girth, by a count of bonds and not by DFT. It keeps r²SCAN's bulk lattice along its axis, in the shortest repeat. PBEsol relaxed all its atoms, both as cut and from a shaken start with no symmetry. The shaken one ended no lower, to within 12 meV, so r²SCAN then relaxed the other. Longer repeats and other packings weren't searched, so it needn't be the lowest form, and a real wire might reconstruct or break up. r²SCAN's relaxation has 0.1 eV of smearing, and k-points that span 40 Å or more. With those it also tried a start with parallel moments and one with mixed signs. No moment of 0.1 μB stayed that lowers the cell by 3 meV, so the final runs start with no spin.", "tests": "Our sums gave free electrons' exact conductance within 1% in one, two and three dimensions, but they can miscount at a node or a small gap, usually upwards, unless the mesh there is very fine. Several metals' bulk conductances are within about 1% of those that a second code, our DFT code, gave by another method, and CoSi's and CuAl2's within 3%. A finer mesh moved most tested bulks' by at most about 1%. In six wires, of Cu, Ru, Mo, NiAl, CoSi and NbAs, a cutoff of 600 eV, 5 Å more vacuum or denser k-points in the self-consistent run moved r²SCAN's conductance by at most 1.3%, its excess energy by 0.2% and its work function by 0.09 eV (2%). Two other settings matter more. ", "lab_check": "The conductance hasn't been checked against measurements. The work functions missed our check, on 24 clean faces of ten elements, in films of 1.5 nm or more, against Derry, Kern and Worth's recommended values (as arXiv:1902.07811 quotes them). On average r²SCAN's were 0.28 eV (5.9%) off, PBEsol's 0.20 eV (4.2%) and RPBE's 0.41 eV (8.7%), mostly too low, where our mark was 5%. Their changes between faces were 38 to 43% off, against a mark of 35%, though about 89% had the right sign.", "results": {"r²SCAN": {"ballistic_conductance_along": {"[110]": {"in_quanta_of_2e2_over_h": 28.7, "per_area_of_the_cross_section_per_fOhm_m2": 1.14, "the_bulk's_per_fOhm_m2": 1.17, "over_the_bulk's": 0.973, "quanta_with_the_chemical_potential_shifted_by_eV": {"-0.2": 27.1, "-0.1": 27.6, "+0.1": 28.9, "+0.2": 28.5}, "conductivity_over_the_bulk's_if_all_states_had_one_lifetime": 0.878}}, "density_of_states_at_the_chemical_potential_per_eV_and_atom_of_the_conductor": 0.272, "the_bulk's_density_of_states": 0.282, "work_function_eV": 4.57, "excess_energy_eV_per_atom": 0.315, "excess_energy_per_nominal_surface_J_m2": 1.74}, "PBEsol": {"lengths_scaled_by": 0.9966, "ballistic_conductance_along": {"[110]": {"in_quanta_of_2e2_over_h": 28.6, "per_area_of_the_cross_section_per_fOhm_m2": 1.15, "the_bulk's_per_fOhm_m2": 1.18, "over_the_bulk's": 0.971, "quanta_with_the_chemical_potential_shifted_by_eV": {"-0.2": 27.4, "-0.1": 27.6, "+0.1": 29.1, "+0.2": 28.6}, "conductivity_over_the_bulk's_if_all_states_had_one_lifetime": 0.87}}, "density_of_states_at_the_chemical_potential_per_eV_and_atom_of_the_conductor": 0.285, "the_bulk's_density_of_states": 0.295, "work_function_eV": 4.67, "excess_energy_eV_per_atom": 0.325, "excess_energy_per_nominal_surface_J_m2": 1.8}, "RPBE": {"lengths_scaled_by": 1.0272, "ballistic_conductance_along": {"[110]": {"in_quanta_of_2e2_over_h": 28.1, "per_area_of_the_cross_section_per_fOhm_m2": 1.06, "the_bulk's_per_fOhm_m2": 1.12, "over_the_bulk's": 0.949, "quanta_with_the_chemical_potential_shifted_by_eV": {"-0.2": 27.1, "-0.1": 27.7, "+0.1": 28.9, "+0.2": 29.4}, "conductivity_over_the_bulk's_if_all_states_had_one_lifetime": 0.882}}, "density_of_states_at_the_chemical_potential_per_eV_and_atom_of_the_conductor": 0.294, "the_bulk's_density_of_states": 0.309, "work_function_eV": 4.33, "excess_energy_eV_per_atom": 0.234, "excess_energy_per_nominal_surface_J_m2": 1.22}}, "agreement_on_the_conductance_per_area": {"[110]": {"range_across_methods_as_percent_of_their_mean": 8, "it_is": "within 3% of the bulk's in at least one method"}}, "inside_the_wire": {"about": "In r²SCAN. The shares of the conductance along [110] weigh each state by its projections on the atoms' spheres, which favour d orbitals.", "a_bond_joins_atoms_of_the_ideal_cut_within_A": 3.03, "percent_of_the_bulk's_bonds_lost": 14, "mean_change_in_a_bond's_length_percent": -0.6, "widest_distance_across_between_nuclei_A": 14.9, "percent_of_atoms_that_lost_a_bond": 47, "percent_of_the_conductance_on_those": 47}, "structure_in_r²SCAN": {"repeat_A": [[2.5284, 0.0, 0.0]], "currents'_directions": {"[110]": [1.0, 0.0, 0.0]}, "atoms_A": [["Cu", 0.0, 6.55, 11.345], ["Cu", 1.264, 7.267, 13.405], ["Cu", 1.264, 8.732, 11.332], ["Cu", 1.264, 4.368, 11.358], ["Cu", 1.264, 5.833, 9.285], ["Cu", 0.0, 5.083, 13.418], ["Cu", 0.0, 8.017, 9.271], ["Cu", 0.0, 9.45, 13.394], ["Cu", 0.0, 3.65, 9.296], ["Cu", 1.264, 5.82, 15.477], ["Cu", 1.264, 10.199, 9.281], ["Cu", 1.264, 2.901, 13.408], ["Cu", 1.264, 7.28, 7.213], ["Cu", 0.0, 7.998, 15.464], ["Cu", 0.0, 10.917, 11.335], ["Cu", 0.0, 2.183, 11.355], ["Cu", 0.0, 5.102, 7.226], ["Cu", 0.0, 3.641, 15.456], ["Cu", 0.0, 9.459, 7.234], ["Cu", 1.264, 10.18, 15.445], ["Cu", 1.264, 11.629, 13.401], ["Cu", 1.264, 1.472, 9.289], ["Cu", 1.264, 2.92, 7.245], ["Cu", 0.0, 6.544, 17.531], ["Cu", 0.0, 12.378, 9.279], ["Cu", 0.0, 0.722, 13.41], ["Cu", 0.0, 6.556, 5.159], ["Cu", 1.264, 8.692, 17.53], ["Cu", 1.264, 4.393, 17.533], ["Cu", 1.264, 8.707, 5.157], ["Cu", 1.264, 4.408, 5.16], ["Cu", 1.264, 13.096, 11.304], ["Cu", 1.264, 11.668, 7.251], ["Cu", 1.264, 1.432, 15.439], ["Cu", 1.264, 0.005, 11.386], ["Cu", 0.0, 12.333, 15.434], ["Cu", 0.0, 0.767, 7.256], ["Cu", 0.0, 10.823, 17.426], ["Cu", 0.0, 13.712, 13.342], ["Cu", 0.0, 2.257, 17.415], ["Cu", 0.0, 10.843, 5.275], ["Cu", 0.0, -0.612, 9.348], ["Cu", 0.0, 2.277, 5.264]]}, "run_times": ["r²SCAN relaxation of a bulk crystal, in VASP (1 atoms): 18 s on 16 vCPUs (AMD EPYC).", "r²SCAN bands of a bulk crystal, in VASP (1 atoms): 175 s on 16 vCPUs (AMD EPYC).", "PBEsol relaxation of a bulk crystal, in VASP, 2 runs (1 atoms): 5 to 10 s each on 16 vCPUs (AMD EPYC).", "PBEsol bands of a bulk crystal, in VASP (1 atoms): 83 s on 16 vCPUs (AMD EPYC).", "RPBE relaxation of a bulk crystal, in VASP, 2 runs (1 atoms): 6 to 14 s each on 16 vCPUs (AMD EPYC).", "RPBE bands of a bulk crystal, in VASP (1 atoms): 78 s on 16 vCPUs (AMD EPYC).", "PBEsol relaxation of a wire, in VASP, 2 runs (43 atoms): 1,349 to 2,518 s each on 32 vCPUs (AMD EPYC, Intel Xeon).", "r²SCAN relaxation of a wire, in VASP (43 atoms): 1,583 s on 32 vCPUs (AMD EPYC).", "r²SCAN single point of a wire, in VASP, 2 runs (43 atoms): 1,544 to 2,680 s each on 32 vCPUs (AMD EPYC, Intel Xeon).", "r²SCAN bands of a wire, in VASP (43 atoms): 4,678 s on 32 vCPUs (AMD EPYC).", "r²SCAN single point of a bulk crystal, in VASP (1 atoms): 53 s on 16 vCPUs (AMD EPYC).", "PBEsol bands of a wire, in VASP (43 atoms): 3,058 s on 32 vCPUs (AMD EPYC).", "PBEsol single point of a bulk crystal, in VASP (1 atoms): 20 s on 16 vCPUs (AMD EPYC).", "RPBE bands of a wire, in VASP (43 atoms): 6,385 s on 32 vCPUs (Intel Xeon).", "RPBE single point of a bulk crystal, in VASP (1 atoms): 20 s on 16 vCPUs (AMD EPYC)."]}